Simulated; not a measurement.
{"formula": "C14H10O2N4", "space_group": "P-1", "property": "orbital make-up of the electronic states", "method": {"name": "r²SCAN+rVV10, with Löwdin's projections of the states", "program": "our DFT code", "known_error": "In our tests on 61 crystals, our DFT code and VASP agreed within 0.05 eV on a centre and 1 point on a share nine times in ten, but another choice of orbitals often changes a share by 10 to 60% of itself, and typically moves a centre by 0.1 eV, or by 0.3 for an early metal's d and 0.7 for a metal's p."}, "notes": ["Our DFT code projects the states on free atoms' orbitals, made orthogonal by Löwdin's method, and our own script averages over energy, so counts and shares are approximate.", "A shell's centre is the mean energy of the middle 80% of its filled states, over all its element's atoms, and its marks are the means around their 10% and 90% points. Its count includes its share of the bonds, so a formally empty shell has one too.", "What a shell has below the lowest energy that is counted, as in the 2s bands of N, O and F, is left out, so its count can be short.", "Energies are from the valence-band top, and states are counted down to −12 eV. A shell may have gaps between its marks, so its centre is a mean and needn't be a level. Weight in a distant band can pull a mark far out, and the centre too.", "The shares of the highest filled and the lowest empty state are means over any states that are degenerate with them. Those within 0.3 eV can differ, since a flatter band nearby can outweigh that state.", "The rest of the states lies in shells that aren't named, such as most elements' outer s, or in no orbital, as between the atoms.", "The remaining notes are on the crystal's structure and ground state.", "In a crystal of molecules, the gap in r²SCAN+rVV10 was typically 35 to 45% narrower than by G₀W₀ in our tests."], "values": {"filled_shells": {"C 2p": {"electrons_per_atom": 2.6, "centre_eV": -5.06, "lower_mark_eV": -9.6, "upper_mark_eV": -0.7}, "H 1s": {"electrons_per_atom": 0.7, "centre_eV": -5.91, "lower_mark_eV": -9.9, "upper_mark_eV": -3.1}, "O 2p": {"electrons_per_atom": 4.1, "centre_eV": -4.79, "lower_mark_eV": -8.9, "upper_mark_eV": -1.1}, "N 2p": {"electrons_per_atom": 3.6, "centre_eV": -3.81, "lower_mark_eV": -9.8, "upper_mark_eV": -0.6}}, "shares_within_0.3_eV_of_the_valence_band_top_percent": {"C 2p": 54, "N 2p": 23, "O 2p": 12, "H 1s": 2, "the rest": 8}, "shares_within_0.3_eV_of_the_conduction_band_bottom_percent": {"N 2p": 51, "C 2p": 44, "the rest": 5}, "shares_of_the_highest_filled_state_percent": {"C 2p": 62, "O 2p": 17, "N 2p": 13, "H 1s": 2, "the rest": 6}, "shares_of_the_lowest_empty_state_percent": {"N 2p": 48, "C 2p": 47, "the rest": 5}}, "structure": {"cell": {"a": 5.83, "b": 6.36, "c": 8.048, "alpha": 72.55, "beta": 88.55, "gamma": 81.89}, "sites": [["C", "2i", 0.0614, 0.2765, 0.0959], ["C", "2i", 0.136, 0.6593, 0.0102], ["C", "2i", 0.1946, 0.4373, 0.1044], ["C", "2i", 0.1916, 0.2416, 0.6277], ["C", "2i", 0.3897, 0.309, 0.377], ["C", "2i", 0.398, 0.1864, 0.7218], ["C", "2i", 0.3987, 0.7484, 0.5298], ["H", "2i", 0.0249, 0.2395, 0.6907], ["H", "2i", 0.1127, 0.1048, 0.1729], ["H", "2i", 0.2455, 0.7792, 0.02], ["H", "2i", 0.2342, 0.7406, 0.5964], ["H", "2i", 0.3994, 0.1408, 0.863], ["O", "2i", 0.401, 0.3768, 0.2012], ["N", "2i", 0.1874, 0.3031, 0.4534], ["N", "2i", 0.3968, 0.809, 0.3574]], "relaxed_in": "r²SCAN+rVV10", "starting_structure": "a measured one from the Crystallography Open Database"}, "ground_state": {"method": "r²SCAN+rVV10", "program": "our DFT code", "energy_above_hull_meV_per_atom": 297, "magnetic_order": "none"}, "notes_on_the_results": {"notes": ["The remaining notes are on the crystal's structure and ground state.", "Its volume ends 7% smaller than in the measured structure from which it began. The calculation leaves out thermal and zero-point expansion."]}, "run_times": {"this_property": ["Our DFT code, r²SCAN+rVV10 single point with density of states (30 atoms, 80 k-points, 720-point k-mesh for the density of states): 65 s on 16 vCPUs (Intel Xeon)."]}}